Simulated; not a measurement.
{"formula": "MnSiO3", "space_group": "C2/c", "property": "relaxed structure and ground state", "method": {"name": "rVV10", "program": "VASP 6.6.1", "in_general": "The crystal is relaxed with density functional theory in VASP, a plane-wave PAW code, using rVV10, a nonlocal van der Waals functional, with spin. DFT starts from a learned potential's guess (PET-MAD or PET-OMat) where that lies near the starting structure, and from the starting structure too where the guess goes far. A few collinear magnetic orders are tried wherever a moment survives, and the relaxation keeps the starting symmetry unless such an order lowers it. All this is at 0 K, for perfectly ordered crystals, without zero-point energy, spin–orbit coupling or a Hubbard U. VASP gives the energies, forces and stresses, and our own optimiser moves the atoms and the cell, with the stress corrected for the finite cutoff.", "caveats": ["This functional's exchange is a GGA's, which makes a magnetic insulator's gap far too narrow, or closes it. In our test rev-vdW-DF2 gave NiCl₂ 1.0 eV, where HSE06 gave 4.2."]}, "notes": ["This functional's exchange is a GGA's, which makes a magnetic insulator's gap far too narrow, or closes it. In our test rev-vdW-DF2 gave NiCl₂ 1.0 eV, where HSE06 gave 4.2."], "values": {"volume_Å3_per_atom": 11.87, "density_g_per_cm3": 3.66, "formation_energy_eV_per_atom": -2.313, "band_gap_eV": 1.67, "least_direct_gap_eV": 1.67, "magnetic_order": "antiferromagnetic", "net_spin_moment_μB_per_formula_unit": 0.0, "largest_atomic_spin_moment_μB": 4.06}, "structure": {"cell": {"a": 9.975, "b": 9.442, "c": 5.35, "beta": 109.51}, "sites": [["Mn", "4e", 0, 0.1114, 0.25], ["Mn", "4e", 0, 0.7564, 0.25], ["Si", "8f", 0.1993, 0.417, 0.2361], ["O", "8f", 0.1255, 0.0843, 0.6549], ["O", "8f", 0.1251, 0.2645, 0.1316], ["O", "8f", 0.145, 0.4716, 0.4809]], "relaxed_in": "rVV10", "starting_structure": "a measured one from the Crystallography Open Database", "before_relaxation": {"space_group": "P2_1/c", "cell": {"a": 9.627, "b": 9.179, "c": 5.298, "beta": 103.29}, "sites": [["Mn", "4e", 0.2465, 0.0181, 0.4757], ["Mn", "4e", 0.249, 0.6507, 0.4809], ["Si", "4e", 0.0498, 0.1646, 0.805], ["Si", "4e", 0.4569, 0.1615, 0.2431], ["O", "4e", 0.1017, 0.2106, 0.1166], ["O", "4e", 0.1226, 0.659, 0.768], ["O", "4e", 0.1294, 0.0185, 0.7544], ["O", "4e", 0.3709, 0.6587, 0.1921], ["O", "4e", 0.3794, 0.0058, 0.2156], ["O", "4e", 0.3976, 0.2367, 0.4846]]}}, "measured": ["The calculation began from the structure of COD 1544671 (Tokonami et al., Mineralogical Journal 9, 424, 1979)."], "notes_on_the_results": {"notes": ["Relaxed MnSiO₃: space group C2/c, 20 atoms in the primitive cell, 11.87 Å³ per atom, 3.66 g/cm³", "The crystal began in space group P2_1/c with 40 atoms in the primitive cell, and ended within 0.03 Å of this higher symmetry.", "Neighbours: Mn1 has 6 O (2 at 2.12, 2 at 2.14 and 2 at 2.38 Å) [MnO₆ octahedron, uneven bonds, angles 78 to 100°]. Mn2 has 4 O (2 at 2.02 and 2 at 2.12 Å) [MnO₄, with angles of 90, 92, 96 and 169°]. Si has 4 O (1 at 1.63, 1 at 1.65 and 2 at 1.66 Å) [SiO₄ tetrahedron, angles 107 to 115°]. O1 has 1 Si at 1.65 Å and 3 Mn (2 at 2.12 and 1 at 2.38 Å). O2 has 1 Si at 1.63 Å and 2 Mn at 2.02 and 2.14 Å. O3 has 2 Si at 1.66 Å (138° apart). The shortest Mn–Mn distance is 2.95 Å, Si–Si 3.10 Å and Mn–Si 3.15 Å.", "DFT ends in this structure both from the starting structure and from a learned potential's guess.", "Formation energy: −2.313 eV per atom, from antiferromagnetic γ-Mn (space group I4/mmm, not its usual form), Si (space group Fd-3m) and O₂ molecules.", "Magnetism: antiferromagnetic, with no net moment. Spins are opposed in all of the Mn1–Mn2 pairs at 2.95 Å and in all at 3.35 Å. The moments within atomic spheres, whose radii are about 0.4 of each atom's shortest bond and so grow with it, are Mn2 ±3.86, Mn1 ±4.06 μB.", "This is the lowest state found from 24 collinear starts. On the structure relaxed from parallel spins, rougher runs with fewer k-points give the states these energies in meV per Mn, by the share of pairs that are opposed: this order (all of Mn1–Mn2 at 3.07 Å, none of Mn1–Mn1 at 3.31 Å, all of Mn2–Mn2 at 4.82 Å and none at 5.25 Å), −55; all of Mn1–Mn2 at 3.07 Å, none of Mn1–Mn1 at 3.31 Å, half of Mn2–Mn2 at 4.82 Å and none at 5.25 Å, −54; all of Mn1–Mn2 at 3.07 Å, none of Mn1–Mn1 at 3.31 Å, half of Mn2–Mn2 at 4.82 Å and all at 5.25 Å, −54; parallel, 0. With each relaxed and with the full k-points, this state lies 73 meV per Mn below parallel spins. The list leaves out further states, from −54 up.", "Band gap (rVV10): 1.67 eV, direct. That is in the zone of the magnetic cell, which is twice as large as the crystal's primitive cell and folds its bands."]}, "run_times": {"this_calculation": ["The learned potential PET-OMat, first guess at the structure, which DFT may not use (40 atoms): 13 s on 4 vCPUs (Intel Xeon).", "VASP, rVV10 single point, 30 runs (spin-polarised, light settings): from 2.6 min (40 atoms, 12 k-points) to 17 min (80 atoms, 6 k-points) on 32 vCPUs, summing to 2.8 h.", "The learned potential PET-OMat, finite-difference Hessian to precondition DFT's relaxation, 10 runs (40 atoms): 13 to 16 s each on 4 vCPUs (AMD EPYC), summing to 2.5 min.", "VASP, rVV10 relaxation, 10 runs (40 atoms, spin-polarised): from 12 min (12 k-points, 3 steps) to 48 min (12 k-points, 14 steps) on 32 vCPUs, summing to 4.3 h.", "VASP, rVV10 single point with band energies (40 atoms, 54 k-points, bands at 100 k-points, spin-polarised): 35 min on 32 vCPUs (Intel Xeon).", "Together these used 245 vCPU-hours."]}}